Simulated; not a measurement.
{"material": "amorphous Y₂O₃ on Si", "family": "amorphous insulators on silicon, germanium and other cubic channels", "design": {"channel": "Si", "host": "Y", "guest": null, "share": 0.3, "nitrogen": 0}, "what": "one periodic stack of amorphous Y₂O₃ and Si(001), with two interfaces", "formula": "Y44O82Si88", "method": "A stack is periodic, with two abrupt interfaces on Si(001), and has no native oxide, interlayer, hydrogen or fixed charge. The insulator has just enough extra anions to take the electrons of the faces' cut bonds. The insulator was melted and quenched between the faces by the learned potential PET-MAD, with every mass set to 25 u, under restraints that keep the channel whole, its back bonds free of anions, the anions apart and the film unpolarised. Then r²SCAN relaxed it for up to about eight steps at one k-point, with the channel's inner planes held, and lined up the two sides by the potentials at their atoms. The insulator's edges are medians over 6 cells of the glass alone, which PET-MAD quenched and r²SCAN relaxed. They are from PBE0 with 1/ε∞ of exact exchange, in one snapshot of PET-MAD's zero-point and 300 K vibrations. The channel's edges are HSE06's at r²SCAN's lattice, with the valence edge raised as spin–orbit coupling raises r²SCAN's. The code is our DFT code, but for the channel's lattice and spin–orbit shift and the glass's ε∞, which are VASP's.", "check_against_measurements": {"summary": "This method failed its check, against internal photoemission from one group on 12 channels and photoemission from seven groups on silicon. Between channels, a change in the insulator's conduction edge over the channel's valence edge was 0.68 eV off (root mean square), where 0.5 was allowed and predicting no change gives 0.70. A change of insulator was 0.69 eV off for electrons, against 0.64, and 0.87 for holes, against 0.92. Without silica, both were about twice as far off as predicting no change. Against internal photoemission, the conduction edges of insulators other than silica lay 0.5 eV too low on silicon, on average, and 0.5 eV too high on germanium. Barriers for holes were 0.7 eV too high on average, and Al₂O₃'s and HfO₂'s on silicon 0.9 to 2.3 eV too high. Nine of the alloy channels weren't compared, SiGe among them. The channel's gap, which the barrier for electrons subtracts, is unchecked, as are the density, the permittivity and the bonds.", "properties": {}}, "caveats": ["The potential feels no long-range field, and it sets where the ions near the interface end up, and so the interface's dipole. Melting eight pairs again in r²SCAN moved their mean barriers by up to 0.7 eV, and the standard errors leave that out.", "A stack has a gap if r²SCAN gives it over 0.3 eV at its one k-point. The others are averaged in, and the mean is unsound if they are the majority.", "By our own rule, a cell is partly crystallised if its cations' strongest Bragg peak is over half a perfect crystal's. Glassy ones have 0.15 to 0.4 of it, and some lie between.", "The hybrid's gaps of these glasses can miss those of real films by about 2 eV either way. Silica's is 9.9 eV against a measured 8.9 (Afanas'ev and Stesmans, 2000)."], "against_photoemission": "In this design's mean, the insulator's conduction edge over the channel's valence edge is 0.16 eV below the median of 2 series of measurements (whose values span 0.4 eV), and the barrier for holes is 0.18 eV below the median of 2 series of measurements (whose values span 0.8 eV).", "this_stack": {"electron_barrier_ev": 1.547, "hole_barrier_ev": 2.799, "r2scan_gap_at_one_k_point_ev": 1.23}, "mean_of_all_stacks": {"electron_barrier_ev": 1.638, "hole_barrier_ev": 2.708, "percent_with_a_gap": 100.0}, "partly_crystallised": false, "strongest_bragg_peak_of_the_cations": 0.277, "mean_atom_of_the_channel_faces": {"bonds_to_insulator_anions": 2.0, "bonds_to_insulator_cations": 0.0, "bonds_along_the_face": 0.0, "share_with_under_four_bonds": 0.0}, "largest_force_left_ev_angstrom": 0.079, "quench_ps": 13.8, "structure_from_learned_potential": {"lattice_angstrom": [[10.88, 0.0, 0.0], [0.0, 10.88, 0.0], [0.0, 0.0, 30.967]], "sites_fractional": [["Si", 0.9802, 0.9878, 0.4311], ["Si", 0.2722, 0.2626, 0.4444], ["Si", 0.9784, 0.4759, 0.443], ["Si", 0.2548, 0.7764, 0.4425], ["Si", 0.4642, 0.9863, 0.4435], ["Si", 0.7755, 0.2644, 0.436], ["Si", 0.4682, 0.4869, 0.4452], ["Si", 0.7759, 0.7751, 0.4405], ["Si", 0.1279, 0.3737, 0.4], ["Si", 0.3714, 0.126, 0.3961], ["Si", 0.1247, 0.8748, 0.393], ["Si", 0.3637, 0.626, 0.3993], ["Si", 0.6196, 0.3798, 0.4001], ["Si", 0.8749, 0.1296, 0.3892], ["Si", 0.6167, 0.8759, 0.401], ["Si", 0.8772, 0.6246, 0.3976], ["Si", 0.0072, 0.2546, 0.3508], ["Si", 0.2491, 0.0026, 0.3508], ["Si", 0.9999, 0.7461, 0.3511], ["Si", 0.2463, 0.5004, 0.3531], ["Si", 0.5019, 0.2511, 0.3531], ["Si", 0.7421, 0.9969, 0.352], ["Si", 0.4978, 0.7472, 0.3545], ["Si", 0.747, 0.5012, 0.3535], ["Si", 0.125, 0.125, 0.3074], ["Si", 0.375, 0.375, 0.3074], ["Si", 0.125, 0.625, 0.3074], ["Si", 0.375, 0.875, 0.3074], ["Si", 0.625, 0.125, 0.3074], ["Si", 0.875, 0.375, 0.3074], ["Si", 0.625, 0.625, 0.3074], ["Si", 0.875, 0.875, 0.3074], ["Si", 0.0, 0.0, 0.2635], ["Si", 0.25, 0.25, 0.2635], ["Si", 0.0, 0.5, 0.2635], ["Si", 0.25, 0.75, 0.2635], ["Si", 0.5, 0.0, 0.2635], ["Si", 0.75, 0.25, 0.2635], ["Si", 0.5, 0.5, 0.2635], ["Si", 0.75, 0.75, 0.2635], ["Si", 0.125, 0.375, 0.2196], ["Si", 0.375, 0.125, 0.2196], ["Si", 0.125, 0.875, 0.2196], ["Si", 0.375, 0.625, 0.2196], ["Si", 0.625, 0.375, 0.2196], ["Si", 0.875, 0.125, 0.2196], ["Si", 0.625, 0.875, 0.2196], ["Si", 0.875, 0.625, 0.2196], ["Si", 0.0, 0.25, 0.1757], ["Si", 0.25, 0.0, 0.1757], ["Si", 0.0, 0.75, 0.1757], ["Si", 0.25, 0.5, 0.1757], ["Si", 0.5, 0.25, 0.1757], ["Si", 0.75, 0.0, 0.1757], ["Si", 0.5, 0.75, 0.1757], ["Si", 0.75, 0.5, 0.1757], ["Si", 0.125, 0.125, 0.1317], ["Si", 0.375, 0.375, 0.1317], ["Si", 0.125, 0.625, 0.1317], ["Si", 0.375, 0.875, 0.1317], ["Si", 0.625, 0.125, 0.1317], ["Si", 0.875, 0.375, 0.1317], ["Si", 0.625, 0.625, 0.1317], ["Si", 0.875, 0.875, 0.1317], ["Si", 0.0072, 0.9942, 0.0874], ["Si", 0.2501, 0.2512, 0.088], ["Si", 0.0011, 0.5, 0.0868], ["Si", 0.2512, 0.7513, 0.0855], ["Si", 0.5, 0.0011, 0.087], ["Si", 0.7498, 0.2507, 0.0862], ["Si", 0.5053, 0.4965, 0.0872], ["Si", 0.7539, 0.7472, 0.0904], ["Si", 0.1292, 0.3775, 0.0425], ["Si", 0.3758, 0.1307, 0.0429], ["Si", 0.1315, 0.8758, 0.038], ["Si", 0.3863, 0.6285, 0.0443], ["Si", 0.632, 0.3785, 0.0392], ["Si", 0.8799, 0.1206, 0.0462], ["Si", 0.6362, 0.8746, 0.0476], ["Si", 0.878, 0.6311, 0.0443], ["Si", 0.016, 0.2274, 0.0025], ["Si", 0.2375, 0.0297, 0.9953], ["Si", 0.9778, 0.7701, 0.9968], ["Si", 0.2773, 0.4915, 0.0011], ["Si", 0.4793, 0.2748, 0.9976], ["Si", 0.775, 0.979, 0.0027], ["Si", 0.536, 0.7355, 0.0029], ["Si", 0.7431, 0.5299, 0.9972], ["Y", 0.5159, 0.0127, 0.939], ["Y", 0.1327, 0.0467, 0.5361], ["O", 0.9583, 0.171, 0.5477], ["O", 0.3, 0.5191, 0.5607], ["O", 0.0478, 0.9684, 0.8667], ["O", 0.6792, 0.4097, 0.5354], ["O", 0.7327, 0.4327, 0.8557], ["O", 0.9516, 0.6013, 0.7577], ["O", 0.4852, 0.8124, 0.9614], ["O", 0.24, 0.0606, 0.6732], ["Y", 0.0987, 0.3628, 0.8362], ["Y", 0.2232, 0.9743, 0.825], ["O", 0.3859, 0.073, 0.7979], ["Y", 0.5503, 0.4888, 0.8287], ["O", 0.4548, 0.6929, 0.8235], ["O", 0.1962, 0.1748, 0.588], ["Y", 0.4736, 0.722, 0.7444], ["O", 0.2269, 0.5455, 0.956], ["O", 0.0242, 0.0394, 0.4769], ["O", 0.7498, 0.9838, 0.8149], ["O", 0.3007, 0.4051, 0.6456], ["Y", 0.0945, 0.7217, 0.7291], ["O", 0.8294, 0.3144, 0.6091], ["O", 0.1767, 0.3718, 0.7657], ["O", 0.9451, 0.897, 0.5545], ["O", 0.1113, 0.7091, 0.5798], ["O", 0.068, 0.4035, 0.5822], ["Y", 0.4559, 0.4687, 0.6061], ["O", 0.1639, 0.3361, 0.91], ["O", 0.2454, 0.7726, 0.8749], ["O", 0.1848, 0.7371, 0.4868], ["Y", 0.4814, 0.9744, 0.555], ["O", 0.6426, 0.1241, 0.692], ["O", 0.1013, 0.7759, 0.8051], ["O", 0.4556, 0.0205, 0.6218], ["O", 0.8568, 0.7605, 0.8467], ["O", 0.1886, 0.1745, 0.8419], ["Y", 0.5659, 0.0991, 0.8325], ["O", 0.2876, 0.4492, 0.8401], ["O", 0.942, 0.2588, 0.8733], ["Y", 0.8365, 0.0397, 0.5197], ["Y", 0.6004, 0.3139, 0.7179], ["O", 0.4957, 0.0601, 0.4878], ["O", 0.7025, 0.1667, 0.8747], ["O", 0.8739, 0.368, 0.4559], ["O", 0.4263, 0.2858, 0.569], ["Y", 0.6542, 0.6185, 0.5347], ["O", 0.0155, 0.5164, 0.4917], ["O", 0.2779, 0.9211, 0.5617], ["Y", 0.3653, 0.3768, 0.9039], ["O", 0.8176, 0.4825, 0.9551], ["O", 0.9155, 0.0505, 0.6456], ["O", 0.7686, 0.7263, 0.4897], ["Y", 0.9832, 0.7028, 0.5267], ["O", 0.8653, 0.8487, 0.7377], ["O", 0.1185, 0.5429, 0.691], ["Y", 0.4246, 0.7305, 0.8979], ["O", 0.4728, 0.287, 0.8494], ["Y", 0.0498, 0.0562, 0.7058], ["Y", 0.9846, 0.4085, 0.7278], ["Y", 0.8842, 0.3891, 0.5413], ["O", 0.0432, 0.2528, 0.6875], ["O", 0.8789, 0.8806, 0.984], ["Y", 0.2928, 0.4495, 0.7158], ["O", 0.3805, 0.3647, 0.4626], ["O", 0.2825, 0.6451, 0.7487], ["O", 0.5663, 0.894, 0.766], ["Y", 0.372, 0.0254, 0.7277], ["O", 0.2225, 0.2055, 0.4901], ["O", 0.3924, 0.2328, 0.7171], ["Y", 0.755, 0.4856, 0.6362], ["Y", 0.6541, 0.8109, 0.8266], ["O", 0.3456, 0.6928, 0.6217], ["O", 0.3045, 0.011, 0.9492], ["O", 0.0341, 0.5521, 0.8691], ["O", 0.9174, 0.0916, 0.7634], ["O", 0.7803, 0.4397, 0.7074], ["Y", 0.0395, 0.7664, 0.8834], ["Y", 0.8286, 0.2096, 0.8146], ["O", 0.955, 0.2761, 0.9577], ["Y", 0.2647, 0.8826, 0.638], ["Y", 0.3552, 0.1961, 0.6382], ["Y", 0.3098, 0.7159, 0.5472], ["O", 0.5122, 0.7821, 0.5545], ["O", 0.5102, 0.5609, 0.4873], ["Y", 0.5756, 0.251, 0.5208], ["O", 0.8511, 0.5833, 0.561], ["O", 0.7127, 0.895, 0.6297], ["Y", 0.3448, 0.2751, 0.7942], ["O", 0.1189, 0.1245, 0.9825], ["O", 0.8623, 0.6594, 0.6573], ["Y", 0.253, 0.6363, 0.8188], ["O", 0.7366, 0.1872, 0.4786], ["O", 0.6623, 0.0944, 0.5575], ["O", 0.5063, 0.2243, 0.9487], ["O", 0.4678, 0.436, 0.7627], ["Y", 0.7242, 0.0101, 0.7412], ["O", 0.1774, 0.9746, 0.7572], ["O", 0.9302, 0.3748, 0.7953], ["O", 0.5743, 0.365, 0.6498], ["Y", 0.2349, 0.3384, 0.5458], ["Y", 0.0401, 0.4805, 0.9369], ["Y", 0.1578, 0.5524, 0.6202], ["Y", 0.7826, 0.6587, 0.7222], ["Y", 0.0805, 0.1497, 0.9049], ["O", 0.4022, 0.8496, 0.6927], ["Y", 0.9384, 0.9093, 0.8014], ["O", 0.6093, 0.598, 0.6043], ["O", 0.6971, 0.0383, 0.9642], ["O", 0.635, 0.6316, 0.9851], ["Y", 0.5493, 0.7732, 0.6368], ["Y", 0.7721, 0.3098, 0.9113], ["O", 0.4778, 0.5397, 0.8954], ["Y", 0.8621, 0.5603, 0.8223], ["O", 0.3629, 0.8776, 0.4575], ["O", 0.3763, 0.3831, 0.9848], ["O", 0.8677, 0.896, 0.4493], ["O", 0.655, 0.1954, 0.7772], ["Y", 0.0092, 0.2285, 0.6187], ["O", 0.5277, 0.9164, 0.8763], ["O", 0.0147, 0.7015, 0.9518], ["O", 0.5955, 0.6667, 0.6946], ["Y", 0.7152, 0.0986, 0.6287], ["O", 0.085, 0.8481, 0.6714], ["O", 0.6841, 0.6307, 0.7914], ["Y", 0.9113, 0.8396, 0.6279]]}, "structure_after_r2scan": {"lattice_angstrom": [[10.88, 0.0, 0.0], [0.0, 10.88, 0.0], [0.0, 0.0, 30.967]], "sites_fractional": [["Si", 0.9759, 0.987, 0.4308], ["Si", 0.2696, 0.2609, 0.443], ["Si", 0.975, 0.4748, 0.4425], ["Si", 0.251, 0.7757, 0.4416], ["Si", 0.4608, 0.984, 0.442], ["Si", 0.7708, 0.2641, 0.4355], ["Si", 0.4642, 0.4857, 0.444], ["Si", 0.7719, 0.7731, 0.4395], ["Si", 0.1254, 0.3736, 0.3997], ["Si", 0.3694, 0.1248, 0.3951], ["Si", 0.1217, 0.8755, 0.3928], ["Si", 0.3604, 0.6252, 0.3988], ["Si", 0.6171, 0.3803, 0.3998], ["Si", 0.8716, 0.1295, 0.3892], ["Si", 0.6143, 0.8746, 0.4005], ["Si", 0.8753, 0.624, 0.3972], ["Si", 0.0054, 0.2533, 0.3507], ["Si", 0.2478, 0.0011, 0.3502], ["Si", 0.9987, 0.7453, 0.3508], ["Si", 0.2448, 0.4991, 0.3525], ["Si", 0.5008, 0.2505, 0.3527], ["Si", 0.741, 0.9954, 0.3517], ["Si", 0.4958, 0.7461, 0.3539], ["Si", 0.7464, 0.4998, 0.353], ["Si", 0.125, 0.125, 0.3074], ["Si", 0.375, 0.375, 0.3074], ["Si", 0.125, 0.625, 0.3074], ["Si", 0.375, 0.875, 0.3074], ["Si", 0.625, 0.125, 0.3074], ["Si", 0.875, 0.375, 0.3074], ["Si", 0.625, 0.625, 0.3074], ["Si", 0.875, 0.875, 0.3074], ["Si", 0.0, 0.0, 0.2635], ["Si", 0.25, 0.25, 0.2635], ["Si", 0.0, 0.5, 0.2635], ["Si", 0.25, 0.75, 0.2635], ["Si", 0.5, 0.0, 0.2635], ["Si", 0.75, 0.25, 0.2635], ["Si", 0.5, 0.5, 0.2635], ["Si", 0.75, 0.75, 0.2635], ["Si", 0.125, 0.375, 0.2196], ["Si", 0.375, 0.125, 0.2196], ["Si", 0.125, 0.875, 0.2196], ["Si", 0.375, 0.625, 0.2196], ["Si", 0.625, 0.375, 0.2196], ["Si", 0.875, 0.125, 0.2196], ["Si", 0.625, 0.875, 0.2196], ["Si", 0.875, 0.625, 0.2196], ["Si", 0.0, 0.25, 0.1757], ["Si", 0.25, 0.0, 0.1757], ["Si", 0.0, 0.75, 0.1757], ["Si", 0.25, 0.5, 0.1757], ["Si", 0.5, 0.25, 0.1757], ["Si", 0.75, 0.0, 0.1757], ["Si", 0.5, 0.75, 0.1757], ["Si", 0.75, 0.5, 0.1757], ["Si", 0.125, 0.125, 0.1317], ["Si", 0.375, 0.375, 0.1317], ["Si", 0.125, 0.625, 0.1317], ["Si", 0.375, 0.875, 0.1317], ["Si", 0.625, 0.125, 0.1317], ["Si", 0.875, 0.375, 0.1317], ["Si", 0.625, 0.625, 0.1317], ["Si", 0.875, 0.875, 0.1317], ["Si", 0.0102, 0.9913, 0.0874], ["Si", 0.2514, 0.2498, 0.0879], ["Si", 0.0011, 0.4987, 0.0867], ["Si", 0.252, 0.7503, 0.0849], ["Si", 0.501, 0.0, 0.0868], ["Si", 0.7508, 0.2497, 0.0868], ["Si", 0.5024, 0.4998, 0.0871], ["Si", 0.7538, 0.7464, 0.0898], ["Si", 0.1273, 0.3734, 0.0424], ["Si", 0.3789, 0.1312, 0.0425], ["Si", 0.1351, 0.8749, 0.0363], ["Si", 0.3839, 0.6283, 0.0415], ["Si", 0.6315, 0.3807, 0.0415], ["Si", 0.8812, 0.1176, 0.0475], ["Si", 0.6344, 0.8726, 0.0466], ["Si", 0.8774, 0.6274, 0.0437], ["Si", 0.0164, 0.2205, 0.0025], ["Si", 0.2451, 0.032, 0.9936], ["Si", 0.9782, 0.7663, 0.9968], ["Si", 0.273, 0.4849, 0.0], ["Si", 0.4841, 0.2788, 0.9991], ["Si", 0.7789, 0.9766, 0.0035], ["Si", 0.5365, 0.7357, 1.0], ["Si", 0.7388, 0.5259, 0.9972], ["Y", 0.5362, 0.0245, 0.9329], ["Y", 0.1171, 0.0363, 0.5376], ["O", 0.9464, 0.1665, 0.5471], ["O", 0.2855, 0.5122, 0.5595], ["O", 0.0291, 0.9574, 0.8657], ["O", 0.669, 0.4071, 0.5333], ["O", 0.7106, 0.4049, 0.8547], ["O", 0.9305, 0.5863, 0.7584], ["O", 0.4921, 0.8124, 0.9576], ["O", 0.2238, 0.0463, 0.6699], ["Y", 0.0776, 0.3527, 0.8363], ["Y", 0.2039, 0.9648, 0.8242], ["O", 0.3641, 0.0632, 0.7962], ["Y", 0.5297, 0.477, 0.828], ["O", 0.4358, 0.6873, 0.8206], ["O", 0.1809, 0.1688, 0.5873], ["Y", 0.4531, 0.7141, 0.7432], ["O", 0.2171, 0.5283, 0.954], ["O", 0.0181, 0.0371, 0.4771], ["O", 0.7316, 0.979, 0.8148], ["O", 0.2852, 0.3976, 0.6442], ["Y", 0.0702, 0.7071, 0.7289], ["O", 0.8192, 0.3179, 0.6077], ["O", 0.1556, 0.3627, 0.7655], ["O", 0.939, 0.8951, 0.5542], ["O", 0.1023, 0.7051, 0.5801], ["O", 0.0548, 0.3964, 0.5813], ["Y", 0.4416, 0.4591, 0.6047], ["O", 0.1417, 0.327, 0.9076], ["O", 0.2279, 0.7698, 0.8728], ["O", 0.1805, 0.7374, 0.4862], ["Y", 0.4679, 0.9716, 0.5536], ["O", 0.6265, 0.1174, 0.6928], ["O", 0.0822, 0.7653, 0.8038], ["O", 0.4649, 0.0313, 0.62], ["O", 0.8385, 0.7498, 0.8451], ["O", 0.166, 0.1649, 0.8407], ["Y", 0.5422, 0.0851, 0.8291], ["O", 0.2644, 0.4417, 0.8394], ["O", 0.9108, 0.2355, 0.8746], ["Y", 0.8258, 0.0367, 0.5188], ["Y", 0.5803, 0.3049, 0.7173], ["O", 0.4908, 0.0569, 0.4868], ["O", 0.6519, 0.1373, 0.8831], ["O", 0.87, 0.3673, 0.4548], ["O", 0.4135, 0.2792, 0.5673], ["Y", 0.6452, 0.6152, 0.534], ["O", 0.011, 0.5149, 0.4913], ["O", 0.268, 0.9151, 0.5644], ["Y", 0.3421, 0.3777, 0.9033], ["O", 0.8039, 0.4689, 0.9544], ["O", 0.8969, 0.0397, 0.6452], ["O", 0.761, 0.7249, 0.4888], ["Y", 0.975, 0.7005, 0.526], ["O", 0.8448, 0.8357, 0.7386], ["O", 0.0981, 0.5301, 0.6902], ["Y", 0.4093, 0.7345, 0.8968], ["O", 0.4483, 0.2798, 0.8493], ["Y", 0.0317, 0.0469, 0.7043], ["Y", 0.9653, 0.3957, 0.7276], ["Y", 0.8739, 0.3878, 0.5409], ["O", 0.0272, 0.2421, 0.6867], ["O", 0.881, 0.8779, 0.9839], ["Y", 0.2722, 0.4384, 0.7149], ["O", 0.3798, 0.3614, 0.4604], ["O", 0.2623, 0.6361, 0.7472], ["O", 0.5517, 0.8842, 0.7647], ["Y", 0.3507, 0.0171, 0.7258], ["O", 0.2176, 0.2039, 0.4882], ["O", 0.3709, 0.2237, 0.7151], ["Y", 0.7365, 0.4776, 0.6372], ["Y", 0.6376, 0.8009, 0.8249], ["O", 0.3333, 0.6819, 0.6211], ["O", 0.3184, 0.0184, 0.9483], ["O", 0.0097, 0.5402, 0.8695], ["O", 0.8978, 0.0832, 0.7623], ["O", 0.7606, 0.4291, 0.7078], ["Y", 0.021, 0.7549, 0.8821], ["Y", 0.806, 0.2013, 0.8147], ["O", 0.947, 0.2665, 0.9588], ["Y", 0.2398, 0.8635, 0.6377], ["Y", 0.3386, 0.1885, 0.6369], ["Y", 0.3007, 0.7086, 0.5469], ["O", 0.5005, 0.7791, 0.5548], ["O", 0.5003, 0.5612, 0.4867], ["Y", 0.566, 0.2463, 0.5196], ["O", 0.8419, 0.5843, 0.5598], ["O", 0.6956, 0.881, 0.6301], ["Y", 0.3224, 0.2659, 0.7942], ["O", 0.12, 0.1202, 0.981], ["O", 0.8448, 0.6505, 0.6586], ["Y", 0.2377, 0.6298, 0.8178], ["O", 0.7313, 0.1868, 0.4782], ["O", 0.6527, 0.0878, 0.5556], ["O", 0.5321, 0.2351, 0.9516], ["O", 0.4451, 0.4242, 0.7626], ["Y", 0.7094, 0.0013, 0.7403], ["O", 0.1589, 0.9674, 0.7559], ["O", 0.9101, 0.3612, 0.7954], ["O", 0.5582, 0.3568, 0.6492], ["Y", 0.2207, 0.3309, 0.5446], ["Y", 0.0226, 0.4696, 0.9377], ["Y", 0.1425, 0.5422, 0.6192], ["Y", 0.762, 0.6463, 0.7229], ["Y", 0.0591, 0.1389, 0.9043], ["O", 0.3851, 0.8417, 0.6907], ["Y", 0.9201, 0.902, 0.8013], ["O", 0.5946, 0.5891, 0.6029], ["O", 0.7107, 0.0429, 0.9641], ["O", 0.6339, 0.6287, 0.9835], ["Y", 0.5313, 0.7609, 0.636], ["Y", 0.7396, 0.2882, 0.9146], ["O", 0.4556, 0.5396, 0.8928], ["Y", 0.8401, 0.5449, 0.8229], ["O", 0.3601, 0.8756, 0.4567], ["O", 0.3738, 0.3775, 0.9837], ["O", 0.8642, 0.8932, 0.4483], ["O", 0.634, 0.1889, 0.7773], ["Y", 0.9898, 0.2199, 0.6178], ["O", 0.5138, 0.905, 0.8724], ["O", 0.0085, 0.6939, 0.9516], ["O", 0.5755, 0.6534, 0.6942], ["Y", 0.6829, 0.0812, 0.6281], ["O", 0.0642, 0.8355, 0.6717], ["O", 0.665, 0.6151, 0.792], ["Y", 0.8933, 0.8301, 0.6276]]}, "definitions": "The barrier for holes is the channel's valence edge less the insulator's, and that for electrons is the insulator's conduction edge less the channel's. By our own rule, the glass's valence edge passes over one filled level for every 20 anions, which in oxides usually puts it 0.2 to 0.7 eV under the highest, and with nitrogen can put it further. Its conduction edge passes over up to as many empty levels that are spread over fewer than ten atoms.", "run_times": ["r²SCAN and HSE06 on the channel's crystal in our DFT code (8 atoms): 26 s on 16 vCPUs (Intel Xeon).", "melt, quench and vibrations of the glass with PET-MAD, 6 runs (100 atoms): 794 to 1,457 s each on 4 vCPUs (AMD EPYC, Intel Xeon).", "r²SCAN relaxation of the glass in our DFT code, 6 runs (100 atoms): 71 to 793 s each on 16 vCPUs (AMD EPYC, Intel Xeon).", "levels of the glass in our DFT code, once with HSE06 and twice with dielectric-dependent PBE0, 6 runs (100 atoms): 268 to 374 s each on 16 vCPUs (AMD EPYC, Intel Xeon).", "melt and quench of the insulator on the channel with PET-MAD, 10 runs (214 atoms): 526 to 1,783 s each on 16 vCPUs (AMD EPYC, Intel Xeon).", "r²SCAN relaxation of the stack in our DFT code, 10 runs (214 atoms): 92 to 303 s each on 16 vCPUs (AMD EPYC, Intel Xeon)."]}